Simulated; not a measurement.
{"formula": "Y2GaAlC", "space_group": "P4/mmm", "property": "optical response and colour of a metal", "method": {"name": "r²SCAN", "program": "dft", "known_error": "In our tests on 21 metals, its reflectance near 633 nm missed the measured one by 4 percentage points in the median, but by 19 to 28 in copper, TiN and AuAl₂, and in an earlier test by 38 in VN."}, "notes": ["The spectrum is that of independent particles, without local fields or spin–orbit coupling. The free electrons' damping isn't calculated, but taken as 0.1 eV. The transitions between bands are smeared by 0.1 eV, and their lifetimes, which would smooth peaks and dips, are left out.", "A reflectance is a flat surface's at normal incidence, and the colour is that of its mirror reflection in daylight. They and ε are means over polarisations. The film is free-standing and has that mean ε, and the sunlight is AM1.5G. The sphere is far smaller than the wavelength, and a value for a range is a mean over photon energy.", "The lowest plasmon is taken as the first energy at which ε₁ rises through zero with an ε₂ under 2, or under 5 if that zero is sharp. The strongest peak of energy loss can lie far higher. Over 8 eV ε₁ often grazes zero, so the plasmon can be many eV wide, and another zero could have counted. Its energy hasn't been tested against measurement."], "values": {"unscreened_plasma_energy_of_free_electrons_eV": 3.14, "polarisation_of_plasmon_and_onset": "none, as they are those of the mean ε", "lowest_plasmon_eV": 14.6, "interband_onset_eV": null, "reflectance_percent": {"450 nm": 54, "550 nm": 56, "633 nm": 61, "650 nm": 61}, "permittivity_at_633_nm": {"ε1": -3.6, "ε2": 26}, "interband_ε2": {"0.5 eV": 9.6, "0.75 eV": 21, "1 eV": 25, "1.25 eV": 32, "1.5 eV": 32, "2 eV": 25, "3 eV": 12, "5 eV": 5.8}, "plasmonic_quality_−ε1/ε2_at_633_nm": 0.14, "colour_CIELAB": {"L*": 80, "a*": 3, "b*": 2, "C*": 4}, "sunlight_absorbed_by_an_opaque_piece_percent": 44, "daylight_through_a_10_nm_film_percent": 22, "width_of_hyperbolic_range_eV": 0.0, "absorption_of_a_small_sphere_in_water_um2_per_um3": {"400 to 700 nm": 16, "700 to 1350 nm": 3.7}, "mean_interband_ε2_from_800_to_2500_nm": 25}, "structure": {"cell": {"a": 4.977, "c": 3.891}, "sites": [["Y", "2e", 0, 0.5, 0.5], ["Ga", "1a", 0, 0, 0], ["Al", "1c", 0.5, 0.5, 0], ["C", "1d", 0.5, 0.5, 0.5]], "relaxed_in": "r²SCAN", "starting_structure": "a calculated one from the Alexandria database"}, "ground_state": {"method": "r²SCAN", "program": "dft", "energy_above_hull_meV_per_atom": 75, "magnetic_order": "none"}, "notes_on_the_results": {"notes": ["The free electrons' plasma energy is 3.14 eV (3.1 across c and 3.2 along c). The mean ε₁ first rises through zero at 0.49 eV, but with an ε₂ of 17 that is too damped to count as a plasmon. The lowest zero that is sharp, or has little loss, is the plasmon at 14.60 eV.", "Up to 8 eV, the mean ε₂ of the transitions between bands has a local peak of 34 at 1.4 eV. It is already over 1 at 0.3 eV, the lowest energy that is looked at, so no onset is given. A clear window, in which it stays under 1 just above the plasmon, is looked for only where the plasmon lies under 5 eV.", "At 633 nm, depending on the polarisation, it reflects 59% across c and 64% along c, a contrast of 4 points by the unrounded values.", "The absorption of a small sphere of it in water has no strong, clear peak between 0.5 and 5 eV, but rises to 79 μm² per μm³ by 5 eV. The sphere's plasmon needs ε₁ near −3.5 and a small ε₂.", "From 1.43 eV to 1.92 eV, ε₁ is negative for one polarisation and positive for another, and that is the widest of several such stretches. But to count as hyperbolic it has to be larger in size than ε₂ in both, and no such range is 0.05 eV wide. Within that stretch it comes nearest at 1.56 eV, where ε is 10 + 31i across c and −4.4 + 32i along c."]}, "run_times": {"this_property": ["r²SCAN single point with independent-particle optics (5 atoms, 576 k-points, 288-point k-mesh for the optics, 61 bands, k·p interpolation between the k-points): 29 s on 4 vCPUs (Intel Xeon)."]}}